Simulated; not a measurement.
{"formula": "Sn2S3", "space_group": "Pnma", "property": "relaxed structure and ground state", "method": {"name": "PBE", "program": "VASP 6.6.1", "in_general": "The crystal is relaxed with density functional theory in VASP, a plane-wave PAW code, using PBE, a GGA functional, with spin. DFT starts from a learned potential's guess (PET-MAD or PET-OMat) where that lies near the starting structure, and from the starting structure too where the guess goes far. A few collinear magnetic orders are tried wherever a moment survives, and the relaxation keeps the starting symmetry unless such an order lowers it. All this is at 0 K, for perfectly ordered crystals, without zero-point energy, spin–orbit coupling, a Hubbard U or long-range dispersion forces. VASP gives the energies, forces and stresses, and our own optimiser moves the atoms and the cell, with the stress corrected for the finite cutoff."}, "structure": {"cell": {"a": 9.299, "b": 3.799, "c": 14.445}, "sites": [["Sn", "4c", 0.0341, 0.25, 0.1636], ["Sn", "4c", 0.1592, 0.25, 0.5497], ["S", "4c", 0.0181, 0.25, 0.395], ["S", "4c", 0.1692, 0.25, 0.9954], ["S", "4c", 0.2785, 0.25, 0.7077]], "relaxed_in": "PBE", "starting_structure": "a measured one from the Crystallography Open Database", "before_relaxation": {"space_group": "Pnma", "cell": {"a": 8.878, "b": 3.751, "c": 14.02}, "sites": [["Sn", "4c", 0.0149, 0.25, 0.1694], ["Sn", "4c", 0.1649, 0.25, 0.552], ["S", "4c", 0.0195, 0.25, 0.3936], ["S", "4c", 0.1612, 0.25, 0.9952], ["S", "4c", 0.2863, 0.25, 0.7125]]}}, "values": {"volume_Å3_per_atom": 25.52, "density_g_per_cm3": 4.34, "formation_energy_eV_per_atom": -0.405, "band_gap_eV": 0.79, "least_direct_gap_eV": 0.9, "magnetic_order": "none"}, "measured": ["Measured at an unlisted temperature: a = 8.878 Å, b = 3.751 Å and c = 14.020 Å (Kniep et al., Acta Crystallographica B, 1982; COD 9011236). The relaxed volume is 9.3% larger. In the measured cell, the relaxed fractional coordinates put every atom within 0.19 Å of its measured place."], "notes_on_the_results": {"notes": ["Relaxed Sn₂S₃: space group Pnma, 20 atoms in the primitive cell, 25.52 Å³ per atom, 4.34 g/cm³", "Neighbours: Sn1 has 3 S (2 at 2.66 and 1 at 2.74 Å) [SnS₃ trigonal pyramid]. Sn2 has 6 S at 2.54 to 2.64 Å [SnS₆ octahedron, angles 87 to 94°]. S1 has 3 Sn (1 at 2.59 and 2 at 2.64 Å). S2 has 3 Sn (2 at 2.60 and 1 at 2.74 Å). S3 has 3 Sn (1 at 2.54 and 2 at 2.66 Å). The shortest Sn–Sn distance is 3.80 Å.", "The strongest bonds, judged by their lengths, form chains, and the shortest contact between those is Sn–S at 3.35 Å.", "Formation energy: −0.405 eV per atom, from grey Sn (space group Fd-3m) and orthorhombic S₈ (space group Fddd).", "Magnetism: no moments survive from a start with parallel spins.", "Band gap (PBE): 0.79 eV, indirect, from a point near k = (0.13, 0, 0) to the zone-boundary point k = (0.5, 0, 0.5). The least direct gap is 0.90 eV, at a point near k = (0.13, 0, 0.33). Here k is in the reciprocal axes of the conventional cell."]}, "run_times": {"this_calculation": ["VASP, PBE single point (20 atoms, 12 k-points, spin-polarised, light settings): 75 s on 32 vCPUs (AMD EPYC).", "The learned potential PET-OMat, finite-difference Hessian to precondition DFT's relaxation, 2 runs (20 atoms): 7 to 9 s each on 4 vCPUs (Intel Xeon).", "VASP, PBE relaxation, 2 runs (20 atoms): 4.7 min (20 k-points, 5 steps) and 5.0 min (42 k-points, 3 steps) on 32 vCPUs (AMD EPYC).", "VASP, PBE single point with band energies (20 atoms, 42 k-points, bands at 136 k-points): 12 min on 32 vCPUs (AMD EPYC).", "Together these used 12 vCPU-hours."]}}